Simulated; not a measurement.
{"formula": "Zr6AgSb2", "space_group": "P-62m", "property": "Mössbauer parameters", "of": {"nucleus": "121Sb"}, "method": {"name": "r²SCAN", "program": "dft", "known_error": "In our tests its isomer shifts missed 16 measured ones by 0.5 mm/s on average, and its quadrupole couplings missed 83 measured ones of various elements, three of them Sb's, by 10% in the median."}, "notes": ["The parameters are for atoms at rest. Velocities are for the γ ray of 37.13 keV. The coupling is eQVzz, for the ground level's tabulated quadrupole moment Q of −543 mb (Stone, IAEA, INDC(NDS)-0833, 2021).", "The isomer shift is against InSb, from the density at the nucleus by a straight line that is fitted to the measured shifts of 16 sites. In our tests that line put InSb itself at +0.47 mm/s, and not at zero. How well it ranks similar crystals hasn't been tested.", "Spin–orbit coupling is left out, which can move the gradients at and beside Sb. In our tests it moved some heavy elements' by next to nothing, and Bi's in Bi₂Se₃ by over half."], "values": {"sites": {"Sb": {"isomer_shift_mm_per_s": 2.15, "quadrupole_coupling_mm_per_s": -1.64, "Vzz_1e21_V_per_m2": 3.75, "asymmetry": 0, "Vzz_axis": "along c"}}}, "structure": {"cell": {"a": 7.82, "c": 3.798}, "sites": [["Zr", "3f", 0.4073, 0, 0], ["Zr", "3g", 0.7458, 0, 0.5], ["Ag", "1a", 0, 0, 0], ["Sb", "2d", "1/3", "2/3", 0.5]], "relaxed_in": "r²SCAN", "starting_structure": "a calculated one from the Alexandria database"}, "ground_state": {"method": "r²SCAN", "program": "dft", "energy_above_hull_meV_per_atom": 36, "magnetic_order": "none"}, "notes_on_the_results": {"notes": ["By Löwdin's projections, Sb's valence shell holds 1.48 s and 3.77 p electrons, of which the p orbital along the axis of Vzz holds 1.23 electrons, and the two across it 1.27 each on average. These counts move charge from anions to cations, so they compare only between sites with like neighbours, and to about 0.03 electron. In our tests an imbalance of under 0.2 electron followed the gradient poorly. In a few test crystals an s electron was worth about −19 mm/s of shift, and a p electron +1."]}, "run_times": {"this_property": ["r²SCAN single point with electric field gradients (9 atoms, 2,662 k-points): 19 s on 16 vCPUs (AMD EPYC).", "r²SCAN single point with electric field gradients (9 atoms, 1,088 k-points): 36 s on 4 vCPUs (AMD EPYC).", "r²SCAN single point (9 atoms, 637 k-points): 27 s on 4 vCPUs (AMD EPYC).", "Together these used 9.3 vCPU-minutes."]}}